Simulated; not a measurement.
{"formula": "Mn3O4F2", "space_group": "Cm", "property": "Bader charges", "method": {"name": "r²SCAN+U (U = 1.7 eV on Mn), with Bader's analysis of the density", "program": "our DFT code", "known_error": "In our tests on over 100 crystals, our DFT code's and VASP's mean charges of an element differed by 0.01 e in the median, and by about 0.3 e at most, in perchlorates, where our DFT code's match a calculation with all the electrons."}, "notes": ["Sites are numbered by element in the order of the structure's list, and are given only where an element's atoms differ by 0.05 e or more.", "A Bader charge is not an oxidation state: in a salt it's usually smaller, and in an alloy it also counts how the atoms share the space.", "Our own script averages the atoms' charges, and gives any maximum of the density on a bond between two like atoms of a non-metal or metalloid to those atoms.", "The remaining notes are on the crystal's structure and ground state.", "In our tests on oxides, the gap in r²SCAN with a U missed measured ones by 0.5 eV on average, and was about as often too wide as too narrow.", "r²SCAN+U can choose the wrong magnetic order, or give one to a crystal that really has none."], "structure": {"cell": {"a": 9.235, "b": 6.164, "c": 7.378, "beta": 116.57}, "sites": [["Mn", "2a", 0, 0, 0], ["Mn", "2a", -0.0049, 0, 0.4891], ["Mn", "2a", 0.3147, 0, 0.3435], ["Mn", "2a", 0.3321, 0, 0.817], ["Mn", "2a", 0.6505, 0, 0.6711], ["Mn", "2a", 0.6561, 0, 0.1672], ["O", "2a", 0.1059, 0, 0.2839], ["O", "2a", 0.4133, 0, 0.6226], ["O", "4b", 0.1611, 0.1968, 0.6691], ["O", "4b", 0.3233, 0.3025, 0.3315], ["O", "4b", 0.492, 0.1945, 0.9877], ["F", "2a", 0.2485, 0, 0.0409], ["F", "2a", 0.5391, 0, 0.374], ["F", "2a", 0.7596, 0, 0.9603], ["F", "2a", 0.8881, 0, 0.7084]], "relaxed_in": "r²SCAN+U (U = 1.7 eV on Mn)", "starting_structure": "a calculated one from the Materials Project"}, "values": {"mean_charges_e": {"Mn": 1.96, "O": -1.1, "F": -0.75}, "charges_of_unlike_sites_e": {"Mn1": 1.93, "Mn2": 1.9, "Mn3": 2.05, "Mn4": 2.04, "Mn5": 1.97, "Mn6": 1.9, "O1": -1.06, "O2": -1.01, "O3": -1.11, "O4": -1.12, "O5": -1.11}, "mean_basin_volumes_Å3": {"Mn": 7.5, "O": 12.1, "F": 11.5}}, "ground_state": {"method": "r²SCAN+U", "program": "our DFT code", "energy_above_hull_meV_per_atom": 42, "magnetic_order": "antiferromagnetic"}, "notes_on_the_results": {"notes": ["The remaining notes are on the crystal's structure and ground state.", "Another structure of this formula, one from the Materials Project in space group P-1, lies 6 meV per atom below the crystal."]}, "run_times": {"this_property": ["Our DFT code, r²SCAN+U single point with Bader charges (36 atoms, 108 k-points, spin-polarised): 4.3 min on 16 vCPUs (Intel Xeon)."]}}